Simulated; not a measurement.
{"material": "amorphous In₈₃Sn₁₇ oxide", "family": "amorphous oxide semiconductors", "design": {"base": "In", "second": "Sn", "second_percent": 17, "third": null, "third_percent": 0, "fourth": null, "fourth_percent": 0}, "nominal_atomic_percent": {"In": 32.11, "O": 61.32, "Sn": 6.58}, "method": "One cell of this glass, which learned potentials quenched from the melt and DFT then relaxed. One cell's values scatter about the glass's. Springs kept the hot anions from pairing. So fast a quench leaves more disorder than a real glass has, and the composition may really crystallise or unmix. VASP then calculated the cells in r²SCAN+rVV10 at one k-point, without spin. A cell counts as relaxed if no force is over 0.15 eV/Å. A learned potential proposes how the ions follow a strain or a field, and directions in which it slides are pinned. That can leave one cell's modulus a fifth too high. The moduli are Voigt's averages, an upper bound. Neighbours are counted within 1.32 times the cation's usual distance to its three nearest anions, and their means are over the cations. The mean bond length averages each kind of bond's median. The formation energy is from the elements' crystals and molecules, whose runs had their own cutoff and k-meshes, with no correction. The electrons' responses are plain r²SCAN's. ε∞ is from our DFT code, by perturbation theory on a 3×3×3 mesh, with the cells as VASP had relaxed them. The ions' part of κ is VASP's, with Born charges from a finite field at one k-point. The spectrum is VASP's, of independent electrons on a 3×3×3 mesh, with the empty bands raised by HSE06's shift. Tauc's line is fitted where α is 30,000 to 200,000 per cm, and no gap is given where it ends well below the cells' lowest transitions. The index is at 633 nm, from our DFT code's ε∞, with that spectrum's dispersion.", "check_against_measurements": {"summary": "Against measurements on dense films and bulk glasses of oxides and oxynitrides, this method's mean error, and its root-mean-square error in a change, were: density 1% low and 5% (45 cases); Young's modulus 18% low and 21% (29 cases); index 1% high and 3% (34 cases); dielectric constant κ 3% low and 37% (76 cases); Tauc gap 13% low and 23% (31 cases, and 1 with no value). Over amorphous materials of all sorts, they were 1% high and 2% for 50 bond lengths, and 1% high and 13% for 53 coordination numbers. No formation energy or thermal conductivity was compared. Those cases had ε∞ from VASP's finite field at one k-point, so the index and κ with our DFT code's ε∞ haven't been compared with measurements.", "properties": {"density": {"bar": "met", "least_change_taken_as_resolved": "12%"}, "Young's modulus": {"bar": "missed, with an error in a change of 21% (23% among films), against a bar of 11% and 64% for predicting no change", "least_change_taken_as_resolved": "26%"}, "refractive index": {"bar": "missed, with an error in a change of 4.1% among films, against a bar of 3.5% and 19% for predicting no change", "least_change_taken_as_resolved": "7%"}, "dielectric constant κ": {"bar": "missed, with an error in a change of 37% (45% among films), against a bar of 15% and 90% for predicting no change", "least_change_taken_as_resolved": "57%"}, "mean bond length": {"bar": "missed, with an error in a change of 2.7% among films, against a bar of 2% and 22% for predicting no change", "least_change_taken_as_resolved": "4%"}, "mean coordination number": {"bar": "missed, with an error in a change of 13% (15% among films), against a bar of 10% and 69% for predicting no change", "least_change_taken_as_resolved": "17%"}}}, "atoms_in_the_cell": {"In": 32, "O": 60, "Sn": 6}, "density_g_per_cm3": 7.025, "youngs_modulus_gpa": 129.387, "mean_coordination": 5.789, "mean_bond_length_angstrom": 2.156, "formation_energy_ev_per_atom": -1.786, "static_dielectric_constant": 17.704, "refractive_index": 2.238, "bulk_modulus_gpa": 122.992, "shear_modulus_gpa": 48.838, "electronic_dielectric_constant": 4.623, "hse06_gap_between_levels_at_gamma_ev": 2.039, "failures": [], "structure_from_the_learned_potential": {"cubic_cell_side_angstrom": 10.835, "positions_angstrom": {"In": [[8.533, 3.915, 1.02], [3.962, 8.146, 8.433], [1.42, 7.519, 3.3], [4.001, 10.412, 5.043], [9.603, 7.129, 6.154], [1.224, 1.767, 6.407], [6.442, 8.994, 3.171], [3.633, 8.044, 0.734], [1.099, 10.721, 2.89], [9.283, 8.581, 0.794], [7.317, 1.776, 7.281], [6.875, 5.431, 6.6], [3.679, 5.216, 8.425], [5.858, 2.901, 10.462], [3.248, 4.687, 2.68], [9.552, 1.146, 10.416], [1.306, 9.501, 5.933], [0.68, 5.84, 0.435], [1.364, 10.111, 10.544], [9.199, 3.222, 4.446], [3.997, 0.496, 8.441], [9.678, 10.279, 7.922], [6.306, 4.742, 3.389], [0.959, 7.103, 8.528], [10.108, 3.789, 8.101], [6.631, 10.175, 9.768], [6.197, 1.496, 3.357], [8.51, 6.194, 9.363], [9.176, 6.378, 3.198], [4.069, 6.986, 5.497], [1.302, 4.976, 5.519], [6.852, 8.893, 6.665]], "O": [[5.882, 1.31, 9.001], [3.077, 9.867, 7.177], [3.245, 1.782, 7.003], [8.574, 8.993, 5.431], [10.288, 7.398, 9.977], [8.265, 4.672, 7.946], [2.278, 1.414, 2.11], [2.087, 0.455, 4.85], [5.451, 9.481, 8.191], [0.275, 2.294, 0.357], [7.923, 7.24, 7.421], [8.586, 10.094, 10.239], [4.841, 10.613, 3.009], [10.034, 4.142, 2.564], [7.484, 7.568, 10.57], [4.702, 3.343, 3.911], [2.544, 9.687, 1.528], [7.686, 10.515, 7.663], [10.815, 8.55, 7.266], [5.832, 6.045, 4.853], [2.381, 6.628, 1.636], [8.452, 5.266, 4.925], [2.645, 6.996, 7.263], [3.936, 3.494, 9.609], [4.813, 9.951, 10.828], [1.749, 3.627, 3.829], [0.254, 0.181, 9.144], [10.602, 0.224, 6.184], [10.393, 1.427, 3.411], [2.729, 6.016, 4.251], [7.857, 2.153, 0.271], [6.076, 3.447, 6.804], [5.038, 4.928, 1.684], [0.018, 5.705, 7.225], [5.352, 7.718, 1.923], [6.85, 4.761, 10.372], [1.796, 5.299, 9.525], [5.135, 6.478, 7.407], [10.668, 10.234, 1.127], [0.055, 9.381, 4.043], [1.924, 4.03, 1.084], [7.626, 10.76, 3.295], [2.728, 8.604, 4.636], [5.452, 8.798, 5.129], [7.518, 3.085, 3.099], [2.303, 8.412, 9.785], [10.619, 7.116, 1.849], [5.224, 1.909, 1.355], [1.091, 2.818, 8.356], [3.196, 4.419, 6.465], [9.845, 4.737, 10.362], [8.311, 1.562, 5.401], [7.649, 5.616, 1.944], [5.402, 1.13, 5.423], [0.035, 6.546, 4.583], [9.096, 1.904, 8.396], [2.84, 0.98, 10.23], [10.76, 3.337, 5.922], [4.562, 6.796, 10.109], [8.278, 8.2, 2.623]], "Sn": [[0.746, 2.804, 2.309], [1.999, 2.997, 10.108], [6.119, 6.329, 0.617], [4.41, 2.92, 5.841], [9.234, 10.723, 4.539], [3.901, 0.445, 1.276]]}}, "structure_relaxed_by_dft": {"cubic_cell_side_angstrom": 10.811, "positions_angstrom": {"In": [[8.526, 3.894, 1.013], [3.945, 8.134, 8.407], [1.424, 7.514, 3.278], [3.989, 10.395, 5.031], [9.565, 7.095, 6.126], [1.2, 1.748, 6.394], [6.437, 8.956, 3.177], [3.631, 8.026, 0.732], [1.083, 10.698, 2.885], [9.264, 8.564, 0.781], [7.303, 1.789, 7.277], [6.851, 5.428, 6.584], [3.691, 5.197, 8.422], [5.848, 2.898, 10.456], [3.25, 4.688, 2.665], [9.535, 1.141, 10.388], [1.294, 9.465, 5.919], [0.69, 5.823, 0.428], [1.357, 10.086, 10.521], [9.183, 3.218, 4.438], [3.982, 0.51, 8.409], [9.65, 10.212, 7.924], [6.3, 4.738, 3.378], [0.957, 7.081, 8.499], [10.085, 3.78, 8.083], [6.608, 10.179, 9.767], [6.191, 1.494, 3.352], [8.486, 6.183, 9.335], [9.176, 6.361, 3.172], [4.058, 6.985, 5.477], [1.308, 4.97, 5.513], [6.824, 8.881, 6.67]], "O": [[5.867, 1.317, 8.988], [3.063, 9.846, 7.156], [3.224, 1.781, 6.974], [8.531, 8.96, 5.412], [10.258, 7.396, 9.943], [8.235, 4.653, 7.917], [2.282, 1.415, 2.112], [2.068, 0.454, 4.833], [5.433, 9.477, 8.196], [0.278, 2.276, 0.367], [7.898, 7.231, 7.418], [8.57, 10.068, 10.201], [4.833, 10.577, 3.012], [10.031, 4.158, 2.558], [7.461, 7.565, 10.547], [4.698, 3.339, 3.896], [2.522, 9.652, 1.542], [7.668, 10.509, 7.639], [10.778, 8.509, 7.241], [5.815, 6.042, 4.836], [2.388, 6.6, 1.621], [8.435, 5.27, 4.916], [2.621, 6.999, 7.208], [3.935, 3.468, 9.595], [4.813, 9.917, 0.034], [1.76, 3.621, 3.831], [0.266, 0.181, 9.108], [10.558, 0.209, 6.188], [10.366, 1.437, 3.413], [2.727, 6.008, 4.233], [7.833, 2.126, 0.285], [6.049, 3.451, 6.791], [5.041, 4.888, 1.657], [0.006, 5.685, 7.208], [5.338, 7.683, 1.931], [6.846, 4.751, 10.329], [1.806, 5.294, 9.491], [5.129, 6.479, 7.399], [10.632, 10.22, 1.124], [0.036, 9.346, 4.033], [1.929, 4.02, 1.073], [7.613, 10.734, 3.283], [2.722, 8.595, 4.605], [5.436, 8.778, 5.129], [7.516, 3.082, 3.082], [2.293, 8.386, 9.765], [10.613, 7.114, 1.829], [5.212, 1.897, 1.36], [1.094, 2.805, 8.339], [3.198, 4.427, 6.458], [9.831, 4.729, 10.334], [8.282, 1.568, 5.392], [7.643, 5.604, 1.929], [5.396, 1.126, 5.423], [0.046, 6.531, 4.567], [9.069, 1.922, 8.402], [2.841, 0.967, 10.213], [10.734, 3.333, 5.91], [4.551, 6.767, 10.079], [8.268, 8.18, 2.609]], "Sn": [[0.754, 2.802, 2.313], [2.0, 2.969, 10.089], [6.108, 6.31, 0.609], [4.392, 2.916, 5.819], [9.205, 10.698, 4.544], [3.891, 0.436, 1.294]]}}, "run_times": ["r²SCAN response to a field in our DFT code, 3 runs (98 to 101 atoms): 30 to 31 s each on one H100."]}